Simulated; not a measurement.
{"formula": "ScZrRuZn", "space_group": "F-43m", "property": "relaxed structure and formation energy", "method": {"name": "r²SCAN", "program": "dft", "known_error": "On alloys and other crystals with few anions or none in our tests, it missed measured formation enthalpies by 0.05 eV per atom and volumes by 1.5% on average. Its competing phases and elements may have used any of our builds. Put on one zero, their energies agreed within 0.13 meV per atom in nine of ten, but about one magnetic run in fifty ended in another state."}, "notes": ["A learned potential took the relaxation's first steps, and DFT finished it. No distortion of lower symmetry was looked for, except any that an order of spins or orbitals brings, so the crystal may be unstable against one.", "The hull is built from a list of measured and predicted phases of these elements, in the same method. Most of those were relaxed by a learned potential and then loosely by DFT, which in a few left the potential's cell as it was.", "In our tests the cohesive energies of 22 transition metals missed by 0.4 eV per atom on average, and a compound carries its elements' errors in proportion.", "The states at the Fermi level are averaged over about 0.1 eV.", "Our list of phases has no other structure of this formula, so none was compared."], "structure": {"cell": {"a": 6.555}, "sites": [["Sc", "4a", 0, 0, 0], ["Zr", "4b", 0.5, 0.5, 0.5], ["Ru", "4c", 0.25, 0.25, 0.25], ["Zn", "4d", 0.75, 0.75, 0.75]], "relaxed_in": "r²SCAN", "before_relaxation": {"source": "a calculated one from the Alexandria database", "space_group": "F-43m", "cell": {"a": 6.591}, "sites": [["Sc", "4a", 0, 0, 0], ["Zr", "4b", 0.5, 0.5, 0.5], ["Ru", "4c", 0.25, 0.25, 0.25], ["Zn", "4d", 0.75, 0.75, 0.75]]}}, "values": {"formation_energy_eV_per_atom": -0.48, "energy_above_hull_meV_per_atom": 84, "cohesive_energy_eV_per_atom": 4.85, "band_gap_eV": 0.0, "states_at_fermi_level_per_eV_per_atom": 0.69, "unenhanced_sommerfeld_coefficient_mJ_per_K2_per_mol_of_atoms": 1.63, "density_g_per_cm3": 7.14, "volume_Å3_per_atom": 17.6, "magnetic_order": "none", "dimensions_of_bonding": 3, "is_polar": false, "nearest_neighbours_Å": {"Sc–Ru": 2.84, "Sc–Zn": 2.84, "Zr–Ru": 2.84}, "neighbours": {"Sc": "4 Ru at 2.84 Å, 4 Zn at 2.84 Å and 6 Zr at 3.28 Å", "Zr": "4 Ru at 2.84 Å, 4 Zn at 2.84 Å and 6 Sc at 3.28 Å", "Ru": "4 Sc at 2.84 Å, 4 Zr at 2.84 Å and 6 Zn at 3.28 Å", "Zn": "4 Sc at 2.84 Å, 4 Zr at 2.84 Å and 6 Ru at 3.28 Å"}, "lowest_mixture_of_other_formulas": [{"formula": "ScZr5Ru6", "space_group": "Cmmm", "share_of_atoms": 0.5, "formation_energy_eV_per_atom": -0.735, "structure_is_from": "Alexandria"}, {"formula": "ScZn", "space_group": "Pm-3m", "share_of_atoms": 0.417, "formation_energy_eV_per_atom": -0.407, "structure_is_from": "the Materials Project"}, {"formula": "ZrZn", "space_group": "Pm-3m", "share_of_atoms": 0.083, "formation_energy_eV_per_atom": -0.322, "structure_is_from": "the Materials Project"}], "energy_above_that_mixture_meV_per_atom": 84}, "notes_on_the_results": {"notes": ["The formation energy is relative to hcp Sc (ferromagnetic in r²SCAN, unlike the real metal; the moments lower that metal by about 40 meV per Sc atom), ω-Zr (lower in r²SCAN than its usual form), hcp Ru and hcp Zn.", "No lower state came from starting with parallel or opposed spins. The first, coarse run had moments, which died in the relaxation."]}, "run_times": {"relaxation_and_ground_state": ["The learned potential PET-MAD, first guess at the structure, which DFT may not use (4 atoms): 14 s on 4 vCPUs (Intel Xeon).", "r²SCAN single point, 13 runs: from 3 s (4 atoms, 432 k-points, light settings) to 15 s (8 atoms, 256 k-points, spin-polarised, light settings) on 4 vCPUs (AMD EPYC), summing to 89 s.", "r²SCAN relaxation, 3 runs (4 atoms, 4 steps): from 9 s (8×8×8 k-mesh, spin-polarised) to 11 s (14×14×14 k-mesh) on 4 vCPUs (AMD EPYC), summing to 30 s.", "r²SCAN single point with band energies (4 atoms, 9×9×9 k-mesh, bands at 108 k-points): 5 s on 4 vCPUs (AMD EPYC).", "Together these used 9.2 vCPU-minutes."]}}